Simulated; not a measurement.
{"formula": "ZnTe", "space_group": "F-43m", "property": "the elastic constants, and the bulk, shear and Young's moduli, in a hybrid", "method": {"name": "small strains in a hybrid, starting from the crystal as relaxed in r²SCANh", "program": "dft", "run_in": "r²SCANh", "as_run": ["The DFT code strained the relaxed crystal in r²SCANh. Its stresses are corrected for a coarse k-mesh by runs of r²SCAN."], "in_general": "The crystal is strained slightly along each independent direction, in the hybrid that relaxed it and its own magnetic order. Each cell's atoms are relaxed on a coarse k-mesh, and r²SCAN's change of stress on a fine one corrects for that, except in a magnetic or correlated insulator, or where a strain nearly closes r²SCAN's gap. The moduli are Hill's means at 0 K. The DFT code relaxes the crystal and each strained cell's atoms, and gives the stresses. Our own scripts combine them and fit the constants."}, "notes": ["The DFT code strained the relaxed crystal in r²SCANh. Its stresses are corrected for a coarse k-mesh by runs of r²SCAN."], "values": {"bulk_modulus_in_GPa": 50, "shear_modulus_in_GPa": 26, "Young's_modulus_in_GPa": 66}, "structure": {"cell": {"a": 6.116}, "sites": [["Zn", "4a", 0, 0, 0], ["Te", "4c", 0.25, 0.25, 0.25]], "relaxed_in": "r²SCANh", "starting_structure": "a measured one from the Crystallography Open Database"}, "notes_on_the_results": {"notes": ["Elastic constants in GPa (atoms relaxed under strains of about 1%): C₁₁ = 72.3, C₁₂ = 39.0, C₄₄ = 34.0.", "A polycrystal, by Hill's mean: bulk modulus 50.1 GPa, shear modulus 25.6 GPa, Young's modulus 65.5 GPa, Poisson's ratio 0.28.", "Held at the hybrid's lattice and not its own, and with its atoms relaxed, r²SCAN gives a bulk modulus of 49.5 GPa and a shear modulus of 25.2 GPa."]}, "run_times": {"this_calculation": ["r²SCAN relaxation in a fixed cell for the elastic constants, 3 runs (2 atoms, 7×7×7 k-mesh): from 2 s (1 step) to 10 s (3 steps) on 4 vCPUs, summing to 19 s.", "r²SCANh relaxation in a fixed cell for the elastic constants, 2 runs (2 atoms, 5×5×5 k-mesh, 1 step): 13 s each on 16 vCPUs (AMD EPYC).", "r²SCAN single point for the elastic constants, 4 runs (2 atoms): from 1 s (5×5×5 k-mesh) to 2 s (7×7×7 k-mesh) on 4 vCPUs (AMD EPYC), summing to 7 s.", "Together these used 8.7 vCPU-minutes."]}}